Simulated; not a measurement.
{"material": "amorphous Al₅₀B₅₀ oxide", "family": "silicate glasses and oxynitrides", "design": {"base": "Al", "second": "B", "second_percent": 50, "third": null, "third_percent": 0, "fourth": null, "fourth_percent": 0, "nitrogen": 0}, "nominal_atomic_percent": {"Al": 20.0, "B": 20.0, "O": 60.0}, "method": "The learned potential PET-MAD-S 1.6 cooled 6 melts of about 100 atoms (starting temperature 3200 to 3600 K) at 88 to 99 K/ps, with its pressure corrected to DFT's, to 45% of their starting temperature, and then to 300 K in a few ps. r²SCAN+rVV10 then relaxed each glass's atoms and volume at 0 K. Springs kept the hot anions from pairing. So fast a quench leaves more disorder than a real glass has, and the composition may really crystallise or unmix. VASP then calculated the cells in r²SCAN+rVV10 at one k-point, without spin. A learned potential proposes how the ions follow a strain or a field, and directions in which it slides are pinned. That can leave one cell's modulus a fifth too high. The moduli are Voigt's averages, an upper bound. Neighbours are counted within 1.32 times the cation's usual distance to its three nearest anions, and their means are over the cations. The mean bond length averages each kind of bond's median. The formation energy is from the elements' crystals and molecules, with no correction. The electrons' responses are plain r²SCAN's. The spectrum is of independent electrons on a finer mesh, with the empty bands raised by HSE06's shift. Tauc's line is fitted where α is 30,000 to 200,000 per cm, and no gap is given where it ends well below the cells' lowest transitions. The index is at 633 nm, from ε∞ in a finite field, with that spectrum's dispersion.", "check_against_measurements": {"summary": "Against measurements on dense films and bulk glasses of oxides and oxynitrides, this method's mean error, and its root-mean-square error in a change, were: density 1% low and 5% (45 cases); Young's modulus 18% low and 21% (29 cases); index 1% high and 3% (34 cases); dielectric constant κ 3% low and 37% (76 cases); Tauc gap 13% low and 23% (31 cases, and 1 with no value). Over amorphous materials of all sorts, they were 1% high and 2% for 50 bond lengths, and 1% high and 13% for 53 coordination numbers. No formation energy or thermal conductivity was compared.", "properties": {"density": {"bar": "met", "least_change_taken_as_resolved": "12%"}, "Young's modulus": {"bar": "missed, with an error in a change of 21% (23% among films), against a bar of 11% and 64% for predicting no change", "least_change_taken_as_resolved": "26%"}, "refractive index": {"bar": "missed, with an error in a change of 4.1% among films, against a bar of 3.5% and 19% for predicting no change", "least_change_taken_as_resolved": "7%"}, "dielectric constant κ": {"bar": "missed, with an error in a change of 37% (45% among films), against a bar of 15% and 90% for predicting no change", "least_change_taken_as_resolved": "45%"}, "Tauc gap": {"bar": "missed, with an error in a change of 23%, against a bar of 9% and 39% for predicting no change", "least_change_taken_as_resolved": "26%"}, "mean bond length": {"bar": "missed, with an error in a change of 2.7% among films, against a bar of 2% and 22% for predicting no change", "least_change_taken_as_resolved": "4%"}, "mean coordination number": {"bar": "missed, with an error in a change of 13% (15% among films), against a bar of 10% and 69% for predicting no change", "least_change_taken_as_resolved": "17%"}}}, "density_g_per_cm3": {"mean": 2.547, "standard_error": 0.015, "cells": 6}, "youngs_modulus_gpa": {"mean": 86.632, "standard_error": 5.563, "cells": 5}, "refractive_index": {"mean": 1.582, "standard_error": 0.005, "cells": 4}, "static_dielectric_constant": {"mean": 6.185, "standard_error": 0.197, "cells": 4}, "tauc_gap_ev": {"mean": 6.912, "standard_error": 0.08, "cells": 4}, "mean_coordination": {"mean": 3.854, "standard_error": 0.035, "cells": 6}, "mean_bond_length_angstrom": {"mean": 1.638, "standard_error": 0.006, "cells": 6}, "formation_energy_ev_per_atom": {"mean": -2.855, "standard_error": 0.002, "cells": 6}, "neighbours": {"Al": {"O": {"number": 4.583, "median_distance_angstrom": 1.813}}, "B": {"O": {"number": 3.125, "median_distance_angstrom": 1.38}}, "O": {"Al": {"number": 1.528, "median_distance_angstrom": 1.813}, "B": {"number": 1.042, "median_distance_angstrom": 1.38}}}, "spectrum": {"note": "Near and below the gap it includes the defect states that so fast a quench leaves.", "photon_energy_ev": [5.9, 6.4, 6.9, 7.4, 7.9, 8.4, 8.9, 9.4, 9.9], "epsilon_2": [0.0, 0.006, 0.035, 0.099, 0.229, 0.436, 0.795, 1.24, 1.759]}, "notes_on_the_results": {"remarks": ["Cell 6 gave no elastic constants. They came out unstable, which this method's noise can cause.", "HSE06's highest filled and lowest empty levels at Γ, which may be a defect's, lie 6.12, 6.28, 6.46, 6.27 eV apart in the cells. It puts the six levels on each side of the gap 1.18 eV further apart, on average, than r²SCAN does.", "Tauc's line is fitted to the cells' mean r²SCAN spectrum of independent electrons, raised by that much, where α is 30,000 to 200,000 cm⁻¹. α first reaches 10,000 cm⁻¹ at 7.15 eV and 100,000 cm⁻¹ at 8.45 eV.", "The cells' own indices are 1.591, 1.577, 1.571, 1.587, and those cells' mean density is 2.564 g/cm³."]}, "run_times": ["melt and quench on the learned potential PET-MAD-S 1.6, 4 runs (100 atoms): 7,125 to 7,289 s each on 4 vCPUs (AMD EPYC).", "r²SCAN+rVV10 relaxation in VASP, 6 runs (100 atoms): 198 to 634 s each on 16 vCPUs (AMD EPYC, Intel Xeon).", "r²SCAN response to a field in VASP, 4 runs (100 atoms): 529 to 876 s each on 16 vCPUs (AMD EPYC, Intel Xeon).", "r²SCAN+rVV10 force constants in VASP, 4 runs (100 atoms): 383 to 854 s each on 16 vCPUs (AMD EPYC, Intel Xeon).", "r²SCAN+rVV10 elastic constants in VASP, 5 runs (100 atoms): 502 to 876 s each on 16 vCPUs (AMD EPYC, Intel Xeon).", "HSE06 levels in VASP, 4 runs (100 atoms): 110 to 134 s each on 16 vCPUs (AMD EPYC, Intel Xeon).", "r²SCAN optical spectrum in VASP, 4 runs (100 atoms): 277 to 519 s each on 16 vCPUs (AMD EPYC, Intel Xeon).", "melt and quench on the learned potential PET-MAD-S 1.6 (with VASP's single points, to correct its pressure), 2 runs (100 atoms): 4,114 to 4,226 s each on 4 vCPUs (Intel Xeon).", "r²SCAN response to a field in VASP (again, by damped steps, as the Born charges had missed their sum rule) (100 atoms): 1,241 s on 16 vCPUs (AMD EPYC).", "r²SCAN+rVV10 elastic constants in VASP, with no result: 786 s on 16 vCPUs (AMD EPYC)."]}